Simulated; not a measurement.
{"material": "PdIn on diamond(110)", "family": "contacts to diamond", "design": {"semiconductor": "diamond", "face": "(110)", "contact": "PdIn", "termination": null}, "name": "PdIn on diamond(110)", "semiconductor": "diamond", "semiconductor_face": "(110)", "contact": "PdIn", "contact_structure": "CsCl type", "contact_space_group": "Pm-3m", "spin": "none, so any magnetic order is left out", "terminating_element": null, "segregated_element": null, "method": "Periodic cells of alternating semiconductor and contact, each with two interfaces and its own orientation of the contact, which takes the strain. The learned potential PET-MAD chose each cell's endings and arrangement. Our DFT code then relaxed all but the semiconductor's middle in r²SCAN (PAW, 480 eV). A barrier joins r²SCAN's Fermi level to the bulk's HSE06 band edges through the electrostatic potential in that middle, with spin–orbit coupling in the valence edge. It and the interface energy are means of the cell's two interfaces. The interface energy is against the bulk semiconductor and the strained contact, whose strain energy is the learned potential's, at the chemical potentials given, which are in the middle of any range that is left free, and against the pure element for any added atoms. That with no reservoir has each cell at the potentials that favour it least, of those that the two crystals allow. A relaxation has settled once its forces are under 0.12 eV/Å and the next step promises under 0.03 eV, or once they are under 0.35 eV/Å and two steps have gained under 0.03 eV.", "check_against_measurements": {"summary": "This method failed its comparison with measurements on such contacts. Against published hole barriers of 38 contacts on bare or terminated diamond, it was 0.62 eV off (root mean square), and 0.31 eV too high on average. The difference between two contacts or terminations was 0.66 eV off, which ties with the 0.67 eV of predicting none. Compounds and interface energies are unchecked. That comparison came before terminated faces were made to keep their order, and a rerun of most of those cases was no better. The calculated gap is 5.30 eV, against a measured 5.47 (as quoted by Baumann and Nemanich, Journal of Applied Physics 83, 2072, 1998). So these values are this method's, and aren't known to be a real contact's.", "properties": {}}, "notes": ["with one cell, the barrier is that of the arrangement found, and another search could give a different one", "every interface is clean and at 0 K; the search lets the outer 3 to 4 Å of each crystal mix, which for a reactive metal can take up most or all of the contact, as that may be only 11 Å thick", "the search is short and can miss the lowest arrangement, and the barriers have no image lowering or band bending", "the k-mesh is shifted to leave out the zone's centre, so states at a band's very edge aren't sampled; a negative barrier means that the Fermi level lies in the band, and its size is rough", "VASP supplied the band edges' small steps from the k-mesh to the true extrema, and the spin–orbit shift"], "electron_barrier_eV": 4.0, "hole_barrier_eV": 1.29, "hse06_band_gap_eV": 5.3, "interface_energy_J_per_m2": 4.54, "interface_energy_with_no_reservoir_J_per_m2": 4.79, "values_are": "means over the cells", "cells_without_a_result": 0, "barrier_standard_error_eV": 0.14, "barrier_standard_error_is": "from the 0.14 eV by which such a contact's cells usually scatter", "chemical_potentials_against_the_elements_eV": {"C": 0.0, "Pd": -0.57, "In": -0.57}, "cells": [{"contact_face": "(100)", "contact_strains_percent": [3.4, -2.5], "area_angstrom2": 53.8, "formula": "C156In23Pd20", "electron_barrier_eV": 4.0, "hole_barrier_eV": 1.29, "interface_energy_J_per_m2": 4.54, "k_mesh": [4, 4, 1], "largest_force_eV_per_angstrom": 0.217, "relaxation_settled": true, "thickest_mixed_layer_angstrom": 0.0, "contact_atoms": 43, "contact_atoms_over_3.6_angstrom_from_the_semiconductors": 35, "structure_from_the_learned_potential": {"lattice_angstrom": [[0.0, 7.121, 0.0], [-7.553, 0.0, 0.0], [-0.429, -2.962, 31.979]], "species": ["In", "In", "In", "In", "In", "Pd", "Pd", "Pd", "Pd", "Pd", "In", "In", "In", "In", "C", "C", "C", "C", "C", "C", "C", "C", "C", "C", "C", "C", "C", "C", "C", "C", "C", "C", "C", "C", "C", "C", "C", "C", "C", "C", "C", "C", "C", "C", "C", "C", "C", "C", "C", "C", "C", "C", "C", "C", "C", "C", "C", "C", "C", "C", "C", "C", "C", "C", "C", "C", "C", "C", "C", "C", "C", "C", "C", "C", "C", "C", "C", "C", "C", "C", "C", "C", "C", "C", "C", "C", "C", "C", "C", "C", "C", "C", "C", "C", "C", "C", "C", "C", "C", "C", "C", "C", "C", "C", "C", "C", "C", "C", "C", "C", "C", "C", "C", "C", "C", "C", "C", "C", "C", "C", "C", "C", "C", "C", "C", "C", "C", "C", "C", "C", "C", "C", "C", "C", "C", "C", "C", "C", "C", "C", "C", "C", "C", "C", "C", "C", "C", "C", "C", "C", "C", "C", "C", "C", "C", "C", "C", "C", "C", "C", "C", "C", "C", "C", "C", "C", "C", "C", "C", "C", "In", "In", "In", "In", "Pd", "Pd", "Pd", "Pd", "Pd", "In", "In", "In", "In", "In", "Pd", "Pd", "Pd", "Pd", "Pd", "In", "In", "In", "In", "In", "Pd", "Pd", "Pd", "Pd", "Pd"], "cartesian_positions_angstrom": [[-0.654, 0.184, -12.229], [-6.73, 4.448, -12.19], [-5.148, 1.549, -12.016], [-2.2, 3.091, -11.988], [-3.698, 5.85, -11.892], [-7.451, 2.283, -10.68], [-2.744, 0.891, -10.58], [-6.119, 6.564, -10.564], [-4.667, 3.716, -10.523], [-1.254, 5.249, -10.531], [-0.698, 0.409, -8.719], [-6.774, 4.05, -8.704], [-4.558, 0.504, -8.63], [-2.758, 4.088, -8.62], [-6.305, 5.407, -6.929], [-2.516, 2.63, -6.928], [-1.238, 1.839, -6.927], [-5.028, 6.196, -6.913], [-0.023, 6.204, -6.899], [-7.531, 2.644, -6.892], [-3.763, 5.405, -6.89], [-3.788, 1.833, -6.892], [-1.276, 5.426, -6.828], [-6.282, 1.877, -6.81], [-2.517, 6.14, -6.774], [-5.042, 2.578, -6.773], [-5.035, 3.619, -5.678], [-6.299, 4.472, -5.685], [-2.521, 3.563, -5.68], [-6.298, 0.861, -5.676], [-0.012, 0.022, -5.672], [-1.262, 4.423, -5.673], [-1.257, 0.91, -5.682], [-2.514, 0.054, -5.678], [-5.032, 7.134, -5.675], [-3.772, 4.45, -5.674], [0.005, 3.589, -5.67], [-3.776, 0.89, -5.667], [-2.523, 2.674, -4.412], [-6.292, 5.349, -4.403], [-1.262, 1.786, -4.4], [-3.782, 1.782, -4.398], [0.0, 6.233, -4.409], [-7.555, 2.674, -4.408], [-3.778, 5.353, -4.4], [-5.038, 6.239, -4.411], [-5.036, 2.676, -4.406], [-1.256, 5.345, -4.403], [-6.293, 1.787, -4.397], [-2.512, 6.231, -4.406], [0.0, 0.0, -3.147], [-1.259, 4.451, -3.147], [0.0, 3.561, -3.147], [-1.259, 0.89, -3.147], [-5.036, 0.0, -3.147], [-6.294, 4.451, -3.147], [-5.036, 3.561, -3.147], [-6.294, 0.89, -3.147], [-2.518, 0.0, -3.147], [-3.777, 4.451, -3.147], [-2.518, 3.561, -3.147], [-3.777, 0.89, -3.147], [-6.294, 1.78, -1.888], [0.0, 6.231, -1.888], [-6.294, 5.341, -1.888], [0.0, 2.67, -1.888], [-3.777, 1.78, -1.888], [-5.036, 6.231, -1.888], [-3.777, 5.341, -1.888], [-5.036, 2.67, -1.888], [-1.259, 1.78, -1.888], [-2.518, 6.231, -1.888], [-1.259, 5.341, -1.888], [-2.518, 2.67, -1.888], [-5.036, 3.561, -0.629], [-6.294, 0.89, -0.629], [-5.036, 0.0, -0.629], [-6.294, 4.451, -0.629], [-2.518, 3.561, -0.629], [-3.777, 0.89, -0.629], [-2.518, 0.0, -0.629], [-3.777, 4.451, -0.629], [0.0, 3.561, -0.629], [-1.259, 0.89, -0.629], [0.0, 0.0, -0.629], [-1.259, 4.451, -0.629], [-3.777, 5.341, 0.629], [-5.036, 2.67, 0.629], [-3.777, 1.78, 0.629], [-5.036, 6.231, 0.629], [-1.259, 5.341, 0.629], [-2.518, 2.67, 0.629], [-1.259, 1.78, 0.629], [-2.518, 6.231, 0.629], [-6.294, 5.341, 0.629], [-7.553, 2.67, 0.629], [-6.294, 1.78, 0.629], [-7.553, 6.231, 0.629], [-2.518, 0.0, 1.888], [-3.777, 4.451, 1.888], [-2.518, 3.561, 1.888], [-3.777, 0.89, 1.888], [0.0, 0.0, 1.888], [-1.259, 4.451, 1.888], [0.0, 3.561, 1.888], [-1.259, 0.89, 1.888], [-5.036, 0.0, 1.888], [-6.294, 4.451, 1.888], [-5.036, 3.561, 1.888], [-6.294, 0.89, 1.888], [-1.259, 1.78, 3.147], [-2.518, 6.231, 3.147], [-1.259, 5.341, 3.147], [-2.518, 2.67, 3.147], [-6.294, 1.78, 3.147], [-7.553, 6.231, 3.147], [-6.294, 5.341, 3.147], [-7.553, 2.67, 3.147], [-3.777, 1.78, 3.147], [-5.036, 6.231, 3.147], [-3.777, 5.341, 3.147], [-5.036, 2.67, 3.147], [-2.511, 3.565, 4.405], [-3.773, 4.452, 4.407], [-5.03, 3.559, 4.409], [-1.252, 0.889, 4.404], [-7.546, -0.003, 4.407], [-5.034, 0.002, 4.408], [-2.511, -0.0, 4.408], [-6.293, 0.894, 4.409], [-6.288, 4.45, 4.407], [-3.77, 0.889, 4.406], [-7.55, 3.562, 4.407], [-1.253, 4.454, 4.409], [-3.776, 5.339, 5.668], [-2.508, 2.674, 5.663], [-1.254, 1.778, 5.665], [-7.541, 6.23, 5.666], [-5.026, 2.667, 5.67], [-2.514, 6.229, 5.67], [-6.284, 5.338, 5.666], [-5.032, 6.233, 5.666], [-3.764, 1.776, 5.667], [-6.29, 1.782, 5.669], [-7.55, 2.675, 5.668], [-1.251, 5.344, 5.672], [-3.774, 4.433, 6.933], [-7.545, 0.017, 6.93], [-3.761, 0.872, 6.937], [-2.511, 7.116, 6.941], [-7.554, 3.581, 6.938], [-5.026, 3.553, 6.939], [-1.254, 0.853, 6.94], [-6.286, 4.409, 6.942], [-6.291, 0.895, 6.937], [-1.252, 4.456, 6.941], [-2.51, 3.598, 6.942], [-5.026, 0.042, 6.945], [-5.034, 6.134, 8.058], [-6.279, 5.433, 8.062], [-2.505, 2.575, 8.064], [-1.258, 1.868, 8.072], [-7.531, 6.191, 8.148], [-3.784, 5.38, 8.149], [-3.75, 1.82, 8.152], [-0.015, 2.631, 8.152], [-5.017, 2.616, 8.18], [-2.519, 6.182, 8.18], [-6.303, 1.832, 8.18], [-1.242, 5.388, 8.182], [-6.688, 0.418, 9.892], [-4.62, 4.019, 9.892], [-2.869, 0.437, 9.954], [-0.88, 4.014, 9.965], [-1.839, 2.195, 11.84], [-3.178, 5.107, 11.854], [-6.46, 3.586, 11.859], [-4.83, 0.814, 11.852], [-0.452, 6.393, 11.899], [-5.607, 5.752, 13.211], [-4.098, 2.954, 13.286], [-7.15, 1.443, 13.327], [-2.608, 0.091, 13.43], [-1.082, 4.287, 13.463], [-0.277, 6.475, 15.052], [-6.305, 3.652, 14.985], [-4.9, 0.77, 14.959], [-3.408, 5.03, 15.013], [-1.866, 2.171, 15.076], [-7.12, 1.529, 16.612], [-5.597, 5.787, 16.621], [-4.12, 2.885, 16.62], [-2.614, 0.009, 16.654], [-1.088, 4.319, 16.629], [-0.288, 6.48, 18.162], [-6.267, 3.646, 18.23], [-4.826, 0.784, 18.289], [-3.41, 5.008, 18.28], [-1.951, 2.167, 18.226]]}, "structure_relaxed_in_r2scan": {"lattice_angstrom": [[0.0, 7.121, 0.0], [-7.553, 0.0, 0.0], [-0.312, -2.786, 31.658]], "species": ["In", "In", "In", "In", "In", "Pd", "Pd", "Pd", "Pd", "Pd", "In", "In", "In", "In", "C", "C", "C", "C", "C", "C", "C", "C", "C", "C", "C", "C", "C", "C", "C", "C", "C", "C", "C", "C", "C", "C", "C", "C", "C", "C", "C", "C", "C", "C", "C", "C", "C", "C", "C", "C", "C", "C", "C", "C", "C", "C", "C", "C", "C", "C", "C", "C", "C", "C", "C", "C", "C", "C", "C", "C", "C", "C", "C", "C", "C", "C", "C", "C", "C", "C", "C", "C", "C", "C", "C", "C", "C", "C", "C", "C", "C", "C", "C", "C", "C", "C", "C", "C", "C", "C", "C", "C", "C", "C", "C", "C", "C", "C", "C", "C", "C", "C", "C", "C", "C", "C", "C", "C", "C", "C", "C", "C", "C", "C", "C", "C", "C", "C", "C", "C", "C", "C", "C", "C", "C", "C", "C", "C", "C", "C", "C", "C", "C", "C", "C", "C", "C", "C", "C", "C", "C", "C", "C", "C", "C", "C", "C", "C", "C", "C", "C", "C", "C", "C", "C", "C", "C", "C", "C", "C", "In", "In", "In", "In", "Pd", "Pd", "Pd", "Pd", "Pd", "In", "In", "In", "In", "In", "Pd", "Pd", "Pd", "Pd", "Pd", "In", "In", "In", "In", "In", "Pd", "Pd", "Pd", "Pd", "Pd"], "cartesian_positions_angstrom": [[-0.754, 0.056, -12.082], [-6.761, 4.28, -12.064], [-5.238, 1.354, -11.974], [-2.26, 2.93, -11.88], [-3.778, 5.67, -11.806], [-7.496, 2.151, -10.588], [-2.908, 0.729, -10.507], [-6.201, 6.415, -10.493], [-4.668, 3.467, -10.463], [-1.306, 5.095, -10.475], [-0.865, 0.293, -8.654], [-6.76, 3.998, -8.659], [-4.827, 0.644, -8.574], [-2.861, 4.089, -8.562], [-6.308, 5.393, -6.907], [-2.516, 2.61, -6.91], [-1.244, 1.832, -6.908], [-5.032, 6.179, -6.9], [-0.02, 6.19, -6.88], [-7.529, 2.628, -6.89], [-3.764, 5.405, -6.884], [-3.793, 1.835, -6.868], [-1.276, 5.417, -6.813], [-6.272, 1.845, -6.85], [-2.512, 6.16, -6.804], [-5.041, 2.597, -6.79], [-5.036, 3.608, -5.681], [-6.299, 4.459, -5.675], [-2.517, 3.555, -5.674], [-6.29, 0.861, -5.674], [-0.001, 0.015, -5.67], [-1.259, 4.415, -5.674], [-1.253, 0.895, -5.677], [-2.513, 0.04, -5.677], [-5.034, 7.121, -5.674], [-3.773, 4.443, -5.672], [0.003, 3.57, -5.674], [-3.776, 0.879, -5.668], [-2.52, 2.667, -4.407], [-6.297, 5.346, -4.405], [-1.258, 1.786, -4.406], [-3.781, 1.783, -4.404], [-0.002, 6.231, -4.406], [-7.552, 2.669, -4.407], [-3.775, 5.346, -4.405], [-5.036, 6.228, -4.407], [-5.038, 2.67, -4.405], [-1.26, 5.344, -4.403], [-6.293, 1.783, -4.406], [-2.516, 6.229, -4.404], [0.0, 0.0, -3.147], [-1.259, 4.451, -3.147], [0.0, 3.561, -3.147], [-1.259, 0.89, -3.147], [-5.036, 0.0, -3.147], [-6.294, 4.451, -3.147], [-5.036, 3.561, -3.147], [-6.294, 0.89, -3.147], [-2.518, 0.0, -3.147], [-3.777, 4.451, -3.147], [-2.518, 3.561, -3.147], [-3.777, 0.89, -3.147], [-6.294, 1.78, -1.888], [0.0, 6.231, -1.888], [-6.294, 5.341, -1.888], [0.0, 2.67, -1.888], [-3.777, 1.78, -1.888], [-5.036, 6.231, -1.888], [-3.777, 5.341, -1.888], [-5.036, 2.67, -1.888], [-1.259, 1.78, -1.888], [-2.518, 6.231, -1.888], [-1.259, 5.341, -1.888], [-2.518, 2.67, -1.888], [-5.036, 3.561, -0.629], [-6.294, 0.89, -0.629], [-5.036, 0.0, -0.629], [-6.294, 4.451, -0.629], [-2.518, 3.561, -0.629], [-3.777, 0.89, -0.629], [-2.518, 0.0, -0.629], [-3.777, 4.451, -0.629], [0.0, 3.561, -0.629], [-1.259, 0.89, -0.629], [0.0, 0.0, -0.629], [-1.259, 4.451, -0.629], [-3.777, 5.341, 0.629], [-5.036, 2.67, 0.629], [-3.777, 1.78, 0.629], [-5.036, 6.231, 0.629], [-1.259, 5.341, 0.629], [-2.518, 2.67, 0.629], [-1.259, 1.78, 0.629], [-2.518, 6.231, 0.629], [-6.294, 5.341, 0.629], [-7.553, 2.67, 0.629], [-6.294, 1.78, 0.629], [-7.553, 6.231, 0.629], [-2.518, 0.0, 1.888], [-3.777, 4.451, 1.888], [-2.518, 3.561, 1.888], [-3.777, 0.89, 1.888], [0.0, 0.0, 1.888], [-1.259, 4.451, 1.888], [0.0, 3.561, 1.888], [-1.259, 0.89, 1.888], [-5.036, 0.0, 1.888], [-6.294, 4.451, 1.888], [-5.036, 3.561, 1.888], [-6.294, 0.89, 1.888], [-1.259, 1.78, 3.147], [-2.518, 6.231, 3.147], [-1.259, 5.341, 3.147], [-2.518, 2.67, 3.147], [-6.294, 1.78, 3.147], [-7.553, 6.231, 3.147], [-6.294, 5.341, 3.147], [-7.553, 2.67, 3.147], [-3.777, 1.78, 3.147], [-5.036, 6.231, 3.147], [-3.777, 5.341, 3.147], [-5.036, 2.67, 3.147], [-2.517, 3.562, 4.408], [-3.776, 4.451, 4.406], [-5.035, 3.563, 4.405], [-1.256, 0.89, 4.408], [-7.55, -0.0, 4.406], [-5.041, 0.001, 4.409], [-2.517, 0.003, 4.404], [-6.296, 0.895, 4.41], [-6.297, 4.447, 4.408], [-3.779, 0.886, 4.405], [-7.56, 3.563, 4.406], [-1.262, 4.455, 4.409], [-3.776, 5.344, 5.664], [-2.518, 2.669, 5.667], [-1.261, 1.781, 5.668], [-7.551, 6.23, 5.666], [-5.032, 2.666, 5.661], [-2.518, 6.23, 5.662], [-6.294, 5.342, 5.666], [-5.036, 6.229, 5.668], [-3.773, 1.779, 5.665], [-6.296, 1.786, 5.67], [-7.557, 2.67, 5.664], [-1.257, 5.346, 5.668], [-3.784, 4.446, 6.931], [-7.555, 0.016, 6.931], [-3.775, 0.87, 6.937], [-2.522, 7.111, 6.933], [-7.561, 3.568, 6.938], [-5.036, 3.555, 6.928], [-1.266, 0.857, 6.936], [-6.297, 4.41, 6.939], [-6.299, 0.895, 6.935], [-1.259, 4.453, 6.933], [-2.522, 3.602, 6.939], [-5.039, 0.032, 6.94], [-5.058, 6.166, 8.102], [-6.289, 5.411, 8.072], [-2.516, 2.596, 8.066], [-1.28, 1.838, 8.106], [-7.539, 6.175, 8.129], [-3.796, 5.396, 8.141], [-3.762, 1.839, 8.131], [-0.025, 2.618, 8.147], [-5.028, 2.614, 8.152], [-2.522, 6.18, 8.171], [-6.309, 1.842, 8.163], [-1.253, 5.385, 8.165], [-6.45, 0.324, 9.817], [-4.676, 4.074, 9.835], [-2.601, 0.523, 9.887], [-0.918, 3.991, 9.921], [-1.805, 2.223, 11.875], [-3.135, 5.091, 11.773], [-6.446, 3.621, 11.797], [-4.664, 0.787, 11.778], [-0.439, 6.424, 11.762], [-5.567, 5.772, 13.128], [-4.091, 2.981, 13.202], [-7.052, 1.424, 13.184], [-2.543, 0.08, 13.347], [-1.028, 4.326, 13.358], [-0.254, 6.49, 14.906], [-6.289, 3.633, 14.868], [-4.826, 0.78, 14.872], [-3.346, 5.045, 14.922], [-1.836, 2.206, 14.945], [-7.083, 1.517, 16.433], [-5.57, 5.78, 16.448], [-4.076, 2.899, 16.49], [-2.555, 0.05, 16.505], [-1.047, 4.344, 16.467], [-0.26, 6.496, 17.985], [-6.308, 3.633, 18.003], [-4.796, 0.772, 18.074], [-3.346, 5.038, 18.063], [-1.84, 2.204, 18.047]]}}], "notes_on_the_results": {"notes": ["the search could add or remove atoms at the chemical potentials given, as if from a reservoir, and the interface energy includes what that gained; had the two crystals been their only source, with pure elements left over, the same cells would give 4.79 J/m², or less if those elements reacted in turn"]}, "run_times": ["structure search with the learned potential PET-MAD, 2 runs (98 to 199 atoms): 616 to 1,268 s each on 16 vCPUs (AMD EPYC).", "r²SCAN relaxation in our DFT code (199 atoms): 422 s on 16 vCPUs (Intel Xeon).", "r²SCAN single point in our DFT code (199 atoms): 713 s on 16 vCPUs (Intel Xeon)."]}